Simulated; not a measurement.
{"formula": "Rh2ZrGe", "space_group": "Cmcm", "property": "electric field gradients and quadrupole couplings", "method": {"name": "r²SCAN", "program": "dft", "known_error": "In our tests on 74 crystals, 83 quadrupole couplings of various elements lay typically 10% from the measured ones, and within 25% four times in five, though small ones can be far off."}, "notes": ["The gradients are for atoms at rest. Vzz is the tensor's principal value of largest size. A coupling is the size of eQVzz/h, for the isotope's tabulated quadrupole moment Q (Stone, IAEA, INDC(NDS)-0833, 2021)."], "caution": "Some of these results are doubtful; see the notes after them.", "values": {"sites": {"Rh": {"Vzz_1e21_V_per_m2": 7.56, "asymmetry": 0.26}, "Zr": {"Vzz_1e21_V_per_m2": 4.37, "asymmetry": 0.32, "isotope": "91Zr", "quadrupole_coupling_size_MHz": 18.6, "highest_NQR_line_MHz": 5.48}, "Ge": {"Vzz_1e21_V_per_m2": 4.57, "asymmetry": 0.5, "Vzz_axis": "along a", "isotope": "73Ge", "quadrupole_coupling_size_MHz": 21.7, "highest_NQR_line_MHz": 3.54}}}, "structure": {"cell": {"a": 3.455, "b": 10.387, "c": 7.14}, "sites": [["Rh", "8f", 0, 0.132, 0.0499], ["Zr", "4c", 0, 0.4621, 0.25], ["Ge", "4c", 0, 0.7399, 0.25]], "relaxed_in": "r²SCAN", "starting_structure": "a calculated one from the Open Quantum Materials Database"}, "ground_state": {"method": "r²SCAN", "program": "dft", "energy_above_hull_meV_per_atom": 65, "magnetic_order": "none"}, "notes_on_the_results": {"notes": ["By Löwdin's projections, Ge's p orbital along the axis of Vzz holds 0.92 electrons, and the two across it 1.02 each on average. These counts move charge from anions to cations, so they compare only between sites with like neighbours, and to about 0.03 electron. In our tests an imbalance of under 0.2 electron followed the gradient poorly.", "At Rh and Zr, a coarser mesh of k-points may change the gradient by up to a quarter, or by 0.04 × 10²¹ V/m² where it is small."]}, "run_times": {"this_property": ["r²SCAN single point with electric field gradients, 2 runs (8 atoms): 14 s (1,500 k-points) and 23 s (3,072 k-points) on 16 vCPUs (AMD EPYC).", "r²SCAN single point (8 atoms, 750 k-points): 40 s on 4 vCPUs (AMD EPYC).", "Together these used 13 vCPU-minutes."]}}